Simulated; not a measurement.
{"formula": "MnPuCl6", "space_group": "C2/m", "property": "effective masses", "method": {"name": "r²SCAN+U+rVV10 without spin–orbit coupling or phonons, as the bare bands' conductivity masses, averaged over each edge's carriers at 300 K", "program": "The DFT code and BoltzTraP2 26.3.1"}, "notes": ["A carrier's mass is the harmonic mean over directions.", "The distance to the next band is the least at one k-point, among the states within 0.1 eV of the edge.", "The masses are averaged over magnetic domains.", "The moments are held in their order, which a real crystal may have lost at 300 K. Another order, even of nearly the same energy, can halve or double a heavy mass.", "Values are capped at 50 mₑ. A heavier mass is only rough, and the interpolation's noise can make it far too light.", "These masses can depend strongly on the U, and with the same U two codes differed by a quarter in one of our tests. Real carriers in such a crystal may hop as small polarons, which are left out.", "In reality an actinide's 5f bands are much changed by spin–orbit coupling and by correlation, which are left out, so the figures for any edge that is made of them are only a rough guide.", "The remaining notes are on the crystal's structure and ground state.", "A partly filled 5f shell has several states in r²SCAN, and a calculation can end in one that is up to 0.1 eV per atom above the lowest, with another gap and another ranking of the magnetic orders.", "r²SCAN puts the filled 5f levels of plutonium too high and the empty ones too low, so the real gap may be much wider than r²SCAN's, as it was by 1.5 to 2 eV in our tests of three dioxides.", "r²SCAN+U+rVV10 can choose the wrong magnetic order, or give one to a crystal that really has none."], "caution": "Some of these results are doubtful; see the notes after them.", "structure": {"cell": {"a": 6.386, "b": 10.85, "c": 6.368, "beta": 107.15}, "sites": [["Mn", "2a", 0, 0, 0], ["Pu", "2d", 0, 0.5, 0.5], ["Cl", "4i", 0.2493, 0, 0.7529], ["Cl", "8j", 0.2395, 0.1596, 0.2419]], "relaxed_in": "r²SCAN+U+rVV10 (U = 1.7 eV on Mn)", "starting_structure": "a calculated one from the Alexandria database"}, "values": {"electron_mass_mₑ": 6.5, "electron_masses_by_direction_mₑ": {"along [10−1]": 2.2, "along [101]": "over 50", "along b": "over 50"}, "electron_mass_within_layers_mₑ": 4.3, "electron_density_of_states_mass_mₑ": 12, "effective_density_of_conduction_states_at_300_K_per_cm3": 1.1e+21, "distance_to_the_next_conduction_band_of_its_spin_eV": 0.15, "hole_mass_mₑ": 3.2, "hole_masses_by_direction_mₑ": {"at 5° from [101]": 1.4, "at 5° from [10−1]": 7.6, "along b": 12}, "hole_mass_within_layers_mₑ": 2.3, "hole_density_of_states_mass_mₑ": 6.6, "effective_density_of_valence_states_at_300_K_per_cm3": 4.2e+20, "distance_to_the_next_valence_band_of_its_spin_eV": 0.01}, "ground_state": {"method": "r²SCAN+U+rVV10", "program": "dft", "energy_above_hull_meV_per_atom": 35, "magnetic_order": "antiferromagnetic"}, "notes_on_the_results": {"notes": ["Electrons: 2.18 mₑ along [10−1], 340 along [101] and 380 along b, with a harmonic mean of 6.47. Within the layers the mass runs from 2.18 mₑ along [10−1] to 340 along [101], with a harmonic mean of 4.34, or 4.19 with the heavier counted as 50. Their density-of-states mass, with all bands and valleys, is 12.2 mₑ. At the edge's own wavevector, the next band of its spin lies 0.22 eV higher. Among the states within 0.1 eV of the edge, that vertical distance falls to about 0.15 eV.", "The gap of these bands, 0.83 eV, is well under HSE06's, 1.81, so their edges may be other states than the real ones, or have other shapes.", "The magnetic cell is twice as large as the crystal's primitive cell. That folds the bands, so the next band can be the same one, brought from another wavevector.", "The remaining notes are on the crystal's structure and ground state.", "The ground state's moments on plutonium are the spins alone, without the orbital moments that spin–orbit coupling brings. The real moments on plutonium, and their order, may be quite different, or they may vanish."], "on_the_method": {"known_error": "We have no test on magnets or on bands as narrow as its electrons' and holes', whose masses depend strongly on the functional and the U, and whose real carriers often hop as small polarons."}}, "run_times": {"this_property": ["r²SCAN+U+rVV10 single point with band energies, 5 runs (16 atoms, 96 k-points, spin-polarised): from 76 s (bands at 71 k-points) to 2.4 min (bands at 269 k-points) on 16 vCPUs, summing to 8.9 min.", "BoltzTraP2, band interpolation and Boltzmann transport (16 atoms, 10 bands, 601 irreducible k-points): 7 s on 4 vCPUs (AMD EPYC).", "Together these used 2.4 vCPU-hours."]}}